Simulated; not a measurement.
{"material": "amorphous SiO₂/largely crystalline HfO₂ with an oxide layer of 75% Pa and 25% Eu", "family": "dipole layers between amorphous silica and largely crystalline hafnia", "design": {"dopant": "Pa", "codopant": "Eu", "share": 25}, "added_cations_1e14_per_cm2": {"Eu": 1.81, "Pa": 5.44}, "method": "Learned potentials made this structure. NEP89 quenched the two films, and PET-MAD relaxed them, and then, with every mass set to 25 u, melted the middle of the stack at 5000 K, held it at 3200 K for 4.5 ps, cooled it to 1400 K in 9 ps and then to 100 K, and relaxed it. r²SCAN in VASP at 420 eV (PAW, Γ point, dipole correction) then relaxed it for up to 12 steps, towards 0.12 eV/Å. Atoms tagged 0 stayed where the potentials put them, and those tagged 2 moved as one body. A threshold shift is the vacuum step of a blank, which is the same stack with a layer of HfO₂, less this stack's. The learned potential is poor for open 4f shells, so it melted Y in place of Eu, and only the DFT relaxation tells the two apart. There Eu is trivalent, with its 4f electrons held in the core, so their levels are left out of the gap. Our DFT code has no PAW file of Eu, Gd or Yb with 4f in the core, so VASP calculated these cells. The undoped ones are our DFT code's.", "check_against_measurements": "This method missed its check: for six elements, differences between mean shifts were 0.32 V off, where 0.25 was allowed and predicting no change gives 0.44. That supports a large change's direction, and not its size. The other quantities are unchecked. No measured shift was compared for Eu. No measured shift was compared for Pa.", "limits": "There is no silicon channel, gate metal or fixed charge, and the layer was put at the interface by hand. The potentials have no explicit long-range electrostatics. PET-MAD's energies favour large dipoles more than r²SCAN's do, so it probably exaggerates differences between layers. The slab's free faces can set its gap. The melt's height is fixed by an assumed volume for each oxide, which the added thickness mostly repeats.", "note": "This is one small glass. Its step scatters from glass to glass by 0.6 to 1.2 V, depending on the layer, so only the mean of many is a prediction. A state's shares are of its weight inside VASP's PAW spheres, and another division would give other shares.", "zero_of_the_shifts": "The blank only adds HfO₂ to HfO₂, which should shift nothing, yet its vacuum step lies 0.26 ± 0.05 V from that of the stack with no layer, for an unknown cause. So the zero of these shifts is unsure by about that much, and those from the blank were mostly more negative than the measured ones.", "threshold_shift_of_all_cells_V": {"mean": -0.34, "standard_error": 0.055, "cells": 128, "mean_from_the_stack_with_no_layer": -0.075}, "r2SCAN": {"vacuum_step_hafnia_less_silica_eV": -1.248, "slab_gap_eV": 2.524, "highest_filled_state_shares": {"Si": 0.0, "O": 0.95, "Hf": 0.05, "Pa": 0.0, "Eu": 0.0}, "lowest_empty_state_shares": {"Si": 0.0, "O": 0.02, "Hf": 0.01, "Pa": 0.97, "Eu": 0.0}, "threshold_shift_V": -0.145, "largest_force_left_eV_per_angstrom": 0.615, "dopants": {"Eu": {"effective_coordination_number": 5.53, "oxygen_bond_angstrom": 2.314, "share_of_its_oxygens_on_Si": 0.15, "share_of_its_oxygens_on_Hf": 0.92}, "Pa": {"effective_coordination_number": 4.89, "oxygen_bond_angstrom": 2.164, "share_of_its_oxygens_on_Si": 0.22, "share_of_its_oxygens_on_Hf": 0.7}}, "Si_O_Si_bridges": 43, "oxygens_on_one_Si": 10, "O_O_bonds": 0}, "structure_from_the_learned_potentials": {"cell_angstrom": [10.5, 10.5, 30.0], "elements": "Si O O O O O O O O O Si Si O Si O O O O O Si O O Si Si Si O O Si O O O O O Si Si Si Si O O O Si O Si O O Si O Si O O O O O O O Si Si O O Si O Si Si O O Si O O O O O Si Hf Hf O Hf Hf O O O Hf O Hf O O O O O O O O O O O Hf Hf O O O O O O O O O O O Hf O O O Hf O Hf Hf O Hf O O Hf O Hf Hf O O Hf O O Hf O O Hf Hf O Hf O O O Hf O Hf O O Hf Pa O O O Pa Pa Pa O O O O O Pa Eu O O Eu O O O O O O Pa O O", "tags": "01001000000011111010000110011010001111010101011010101011001001100001111011121212221222222221112211222112122112121211121212221112211121211112122111111111111111111111111111", "positions_angstrom": [[1.001, 0.464, 6.363], [0.798, 9.242, 10.166], [0.733, 9.462, 5.737], [10.414, 1.648, 6.022], [2.778, 9.243, 12.023], [9.079, 9.995, 8.701], [3.467, 5.588, 7.576], [7.79, 6.24, 5.375], [2.524, 7.428, 5.75], [0.857, 7.606, 7.688], [3.625, 1.691, 6.827], [9.263, 5.832, 5.958], [9.86, 2.865, 12.17], [4.312, 9.66, 11.854], [8.289, 0.772, 12.257], [7.385, 4.229, 12.59], [7.069, 6.577, 11.794], [1.061, 4.887, 7.925], [4.175, 1.539, 17.491], [0.24, 6.236, 8.318], [2.949, 3.075, 7.314], [9.174, 3.035, 8.055], [0.988, 7.881, 6.086], [7.993, 5.25, 11.494], [4.214, 3.5, 10.596], [4.939, 6.402, 5.427], [7.831, 2.153, 5.997], [0.728, 3.378, 12.869], [0.291, 6.27, 9.901], [4.55, 7.909, 7.507], [4.925, 2.2, 9.939], [6.599, 3.22, 8.055], [0.977, 0.293, 7.969], [2.572, 4.368, 8.188], [9.104, 1.718, 11.279], [0.061, 10.41, 9.279], [0.432, 5.959, 11.477], [7.408, 8.96, 10.54], [10.41, 6.859, 5.366], [5.327, 8.419, 12.156], [3.802, 6.824, 6.542], [8.0, 2.299, 10.223], [9.294, 2.764, 6.431], [7.988, 4.781, 9.917], [5.089, 1.95, 6.159], [6.37, 7.817, 11.068], [2.97, 4.042, 9.706], [7.906, 3.385, 9.032], [3.746, 3.08, 12.082], [3.947, 0.714, 8.06], [4.756, 0.318, 12.889], [9.305, 6.053, 7.582], [10.305, 1.105, 10.333], [6.349, 5.993, 7.537], [1.256, 4.632, 11.931], [0.471, 3.426, 15.84], [7.565, 9.588, 9.031], [6.233, 4.165, 5.6], [1.102, 7.312, 12.075], [6.339, 5.727, 5.93], [6.504, 0.295, 8.805], [5.004, 0.732, 9.276], [1.222, 8.903, 11.704], [2.498, 0.951, 5.915], [7.126, 8.416, 8.012], [6.422, 2.822, 6.468], [9.533, 4.225, 5.706], [9.435, 5.747, 11.991], [5.565, 7.244, 9.797], [5.235, 4.673, 10.993], [4.527, 10.117, 10.329], [5.906, 7.376, 8.242], [3.811, 3.397, 16.842], [1.297, 7.738, 20.688], [1.799, 3.652, 16.726], [8.718, 7.084, 24.206], [5.036, 8.392, 20.212], [1.714, 8.339, 22.621], [2.976, 7.065, 19.736], [1.717, 0.364, 22.816], [3.467, 9.751, 23.105], [5.216, 8.339, 22.623], [4.199, 10.148, 16.542], [10.47, 5.935, 24.629], [3.467, 3.128, 24.576], [8.717, 5.612, 22.82], [10.467, 8.374, 24.578], [5.215, 3.088, 22.62], [6.963, 3.127, 24.576], [6.966, 8.377, 24.581], [3.468, 0.688, 24.63], [10.184, 6.729, 20.976], [0.57, 4.097, 14.343], [9.7, 7.273, 15.043], [3.467, 4.5, 23.105], [10.467, 9.749, 23.108], [9.72, 4.166, 16.57], [0.226, 1.821, 15.672], [10.468, 3.126, 24.574], [6.966, 0.687, 24.634], [1.717, 3.089, 22.62], [6.763, 9.132, 20.812], [6.073, 10.298, 15.853], [3.468, 5.937, 24.632], [0.593, 8.1, 18.775], [8.716, 8.339, 22.623], [5.219, 0.363, 22.816], [8.064, 10.228, 16.768], [0.339, 9.777, 12.733], [5.216, 5.614, 22.817], [7.556, 8.174, 16.945], [6.966, 9.75, 23.11], [1.784, 8.573, 14.742], [1.718, 7.084, 24.203], [7.846, 3.568, 17.21], [7.586, 5.513, 16.514], [1.721, 3.471, 20.343], [8.716, 0.363, 22.821], [8.921, 10.146, 18.702], [5.218, 1.835, 24.204], [2.414, 10.167, 17.955], [8.717, 1.835, 24.205], [5.216, 7.085, 24.206], [6.965, 5.938, 24.63], [3.5, 9.672, 20.867], [3.598, 0.656, 19.375], [8.733, 10.315, 14.866], [10.468, 0.687, 24.63], [1.718, 1.836, 24.203], [4.159, 8.124, 16.187], [10.335, 9.679, 16.727], [0.514, 10.079, 18.64], [6.965, 4.5, 23.105], [1.754, 1.565, 19.7], [10.468, 4.5, 23.104], [8.332, 3.643, 19.046], [5.592, 6.712, 19.09], [7.054, 4.852, 20.953], [3.619, 1.885, 13.715], [1.72, 5.614, 22.813], [9.033, 5.061, 20.26], [3.463, 8.378, 24.575], [8.716, 3.089, 22.621], [2.293, 5.872, 18.227], [0.455, 10.397, 14.746], [3.53, 5.932, 13.268], [3.26, 4.051, 18.757], [4.907, 9.626, 18.636], [5.364, 4.653, 13.196], [2.761, 6.817, 14.902], [5.832, 6.69, 16.865], [3.398, 4.444, 21.057], [4.865, 2.141, 20.033], [8.761, 6.552, 18.857], [0.205, 9.534, 20.803], [1.341, 6.518, 16.581], [9.48, 6.831, 16.816], [6.887, 0.722, 13.83], [10.443, 3.95, 21.105], [5.615, 6.134, 14.854], [8.723, 8.482, 20.23], [5.729, 2.545, 13.907], [3.032, 0.52, 15.126], [3.795, 5.607, 16.784], [1.64, 2.056, 13.178], [0.834, 4.942, 19.13], [5.751, 3.998, 17.708], [5.283, 4.116, 19.958], [3.722, 3.575, 14.853], [7.768, 1.71, 16.672]]}, "structure_after_r2SCAN": {"cell_angstrom": [10.5, 10.5, 30.0], "elements": "Si O O O O O O O O O Si Si O Si O O O O O Si O O Si Si Si O O Si O O O O O Si Si Si Si O O O Si O Si O O Si O Si O O O O O O O Si Si O O Si O Si Si O O Si O O O O O Si Hf Hf O Hf Hf O O O Hf O Hf O O O O O O O O O O O Hf Hf O O O O O O O O O O O Hf O O O Hf O Hf Hf O Hf O O Hf O Hf Hf O O Hf O O Hf O O Hf Hf O Hf O O O Hf O Hf O O Hf Pa O O O Pa Pa Pa O O O O O Pa Eu O O Eu O O O O O O Pa O O", "tags": "01001000000011111010000110011010001111010101011010101011001001100001111011121212221222222221112211222112122112121211121212221112211121211112122111111111111111111111111111", "positions_angstrom": [[1.001, 0.464, 6.363], [0.768, 9.244, 10.171], [0.733, 9.462, 5.737], [10.414, 1.648, 6.022], [2.729, 9.245, 12.008], [9.079, 9.995, 8.701], [3.467, 5.588, 7.576], [7.79, 6.24, 5.375], [2.524, 7.428, 5.75], [0.857, 7.606, 7.688], [3.625, 1.691, 6.827], [9.263, 5.832, 5.958], [9.776, 2.964, 12.105], [4.27, 9.642, 11.842], [8.274, 0.838, 12.326], [7.257, 4.212, 12.585], [7.057, 6.593, 11.796], [1.061, 4.887, 7.925], [3.742, 1.18, 17.451], [0.24, 6.236, 8.318], [2.949, 3.075, 7.314], [9.174, 3.035, 8.055], [0.988, 7.881, 6.086], [7.916, 5.229, 11.518], [4.174, 3.481, 10.601], [4.939, 6.402, 5.427], [7.831, 2.153, 5.997], [0.631, 3.405, 12.863], [0.264, 6.266, 9.905], [4.55, 7.909, 7.507], [4.941, 2.235, 9.908], [6.599, 3.22, 8.055], [0.977, 0.293, 7.969], [2.572, 4.368, 8.188], [9.07, 1.736, 11.281], [0.052, 10.424, 9.281], [0.362, 5.973, 11.481], [7.401, 8.964, 10.543], [10.41, 6.859, 5.366], [5.302, 8.424, 12.133], [3.802, 6.824, 6.542], [7.972, 2.274, 10.205], [9.294, 2.764, 6.431], [7.944, 4.768, 9.934], [5.089, 1.95, 6.159], [6.361, 7.818, 11.066], [2.926, 4.018, 9.715], [7.906, 3.385, 9.032], [3.745, 2.965, 12.079], [3.947, 0.714, 8.06], [4.687, 0.28, 12.914], [9.305, 6.053, 7.582], [10.284, 1.111, 10.352], [6.349, 5.993, 7.537], [1.213, 4.681, 11.997], [0.222, 3.242, 15.823], [7.565, 9.588, 9.031], [6.233, 4.165, 5.6], [1.006, 7.326, 12.102], [6.339, 5.727, 5.93], [6.504, 0.295, 8.805], [5.008, 0.747, 9.272], [1.17, 8.911, 11.713], [2.498, 0.951, 5.915], [7.126, 8.416, 8.012], [6.422, 2.822, 6.468], [9.533, 4.225, 5.706], [9.374, 5.722, 12.0], [5.558, 7.244, 9.795], [5.091, 4.72, 11.082], [4.502, 10.157, 10.341], [5.906, 7.376, 8.242], [3.565, 3.076, 16.789], [0.72, 7.418, 20.655], [1.559, 3.317, 16.714], [8.219, 6.838, 24.154], [4.449, 8.147, 20.176], [1.216, 8.093, 22.569], [2.617, 7.036, 20.026], [1.219, 0.118, 22.764], [2.968, 9.505, 23.053], [4.718, 8.093, 22.571], [3.861, 9.832, 16.448], [9.971, 5.689, 24.577], [2.968, 2.882, 24.524], [8.218, 5.366, 22.767], [9.968, 8.128, 24.526], [4.717, 2.842, 22.568], [6.464, 2.881, 24.523], [6.468, 8.131, 24.529], [2.97, 0.442, 24.578], [9.655, 6.407, 21.04], [0.458, 4.066, 14.39], [9.961, 6.62, 15.344], [2.969, 4.253, 23.053], [9.968, 9.503, 23.055], [9.49, 3.949, 16.648], [-0.131, 1.71, 15.424], [9.969, 2.88, 24.522], [6.467, 0.441, 24.582], [1.219, 2.843, 22.568], [6.208, 8.86, 20.77], [5.768, 9.948, 15.946], [2.969, 5.691, 24.58], [-0.141, 7.936, 18.829], [8.218, 8.093, 22.571], [4.72, 0.117, 22.763], [7.807, 9.954, 16.744], [0.282, 9.768, 12.752], [4.717, 5.367, 22.764], [7.493, 7.882, 16.994], [6.468, 9.504, 23.057], [1.455, 8.474, 14.947], [1.22, 6.838, 24.151], [7.535, 3.252, 17.249], [7.294, 5.23, 16.781], [1.273, 3.251, 20.35], [8.217, 0.117, 22.768], [8.443, 10.08, 18.733], [4.719, 1.588, 24.151], [1.861, 9.841, 17.925], [8.218, 1.589, 24.153], [4.718, 6.838, 24.153], [6.467, 5.692, 24.577], [3.064, 9.519, 20.839], [3.046, 0.31, 19.248], [8.499, 9.908, 14.829], [9.969, 0.441, 24.578], [1.22, 1.59, 24.151], [3.843, 7.796, 16.082], [9.953, 9.733, 16.803], [0.011, 9.976, 18.74], [6.467, 4.254, 23.053], [1.236, 1.339, 19.603], [9.969, 4.254, 23.052], [7.993, 3.328, 19.107], [4.773, 6.458, 18.813], [6.474, 4.586, 20.944], [3.396, 1.735, 13.665], [1.221, 5.368, 22.761], [8.428, 4.789, 20.403], [2.964, 8.132, 24.523], [8.218, 2.842, 22.569], [2.608, 5.688, 18.507], [0.209, 10.185, 14.814], [3.308, 5.917, 13.718], [3.136, 3.679, 18.722], [4.354, 9.295, 18.537], [5.232, 4.496, 13.252], [2.08, 6.474, 15.104], [5.594, 6.559, 16.71], [3.012, 4.076, 21.01], [4.47, 1.503, 20.099], [8.231, 6.2, 19.003], [-0.281, 9.289, 20.844], [1.329, 6.382, 17.107], [9.333, 6.394, 17.134], [6.819, 0.68, 13.9], [9.988, 3.725, 21.007], [5.813, 5.886, 14.772], [8.21, 8.271, 20.17], [5.609, 2.529, 13.993], [2.781, 0.346, 15.04], [3.675, 5.269, 16.662], [1.527, 2.072, 13.065], [0.954, 5.0, 19.324], [5.51, 3.374, 17.786], [4.942, 3.401, 20.026], [3.5, 3.331, 14.829], [7.523, 1.465, 16.421]]}, "run_times": ["melt and quench of 2 cells with the learned potential PET-MAD, 64 runs (170 atoms): 2,748 to 5,863 s each on 4 vCPUs (AMD EPYC, Intel Xeon).", "r²SCAN relaxation in VASP, 128 runs (170 atoms): 1,240 to 6,112 s each on 16 vCPUs (AMD EPYC, Intel Xeon).", "HSE06 single point in VASP, 4 runs (170 atoms): 1,778 to 3,280 s each on 16 vCPUs (AMD EPYC)."]}